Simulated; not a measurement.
{"material": "amorphous SiTiO₄ on monolayer WS₂", "family": "amorphous insulators on monolayer channels", "design": {"channel": "WS2", "host": "Si", "guest": "Ti", "share": 0.5, "nitrogen": 0}, "what": "one periodic stack of amorphous SiTiO₄ and monolayer WS₂, with two interfaces", "formula": "Ti20W12H8O84S24Si20", "method": "A stack is periodic, with one perfect trigonal prismatic sheet of 12 formula units between the two faces of a film of the insulator. The film was melted and quenched alone by the learned potential PET-MAD, with every mass set to 25 u, and four hydrogens on each face, which extra anions balance (two H₂O in an oxide). Restraints kept it within 21 Å, the anions apart, and each hydrogen on an anion near its face. That potential, with D3's dispersion, laid the sheet on the film and set the stack's height. Then r²SCAN+rVV10 relaxed its atoms for up to about eight steps at Γ, and r²SCAN at one other k-point lined up the sheet and the film's middle by the potentials at their atoms. The insulator's edges are medians over 6 cells of the glass alone, which PET-MAD quenched and r²SCAN relaxed. They are from PBE0 with 1/ε∞ of exact exchange, in one snapshot of PET-MAD's zero-point and 300 K vibrations. The sheet is cut from the 2H crystal, as r²SCAN+rVV10 relaxes that. Its edges are the free sheet's in HSE06, each moved as spin–orbit coupling moves r²SCAN's. The code is our DFT code, but for the crystal, the spin–orbit shifts and the glass's ε∞, which are VASP's.", "check_against_measurements": {"summary": "This method failed its check, against 20 barriers for holes by photoemission on MoS₂ and WS₂ of one or more layers. A change of insulator was 1.31 eV off (root mean square), where 0.5 was allowed and predicting no change gives 1.28. The values were 1.0 eV off, and the worst, one each of TiO₂ and ZnO, 2.5 eV. Three changes of channel on silica were 0.95 eV off, against 0.57. Six conduction edges by internal photoemission were from 0.4 eV too low to 1.4 eV too high. These figures are from before hydrogen was tethered to the anions in the melt. The channel's gap, which the barrier for electrons subtracts, is unchecked, as are the density, the permittivity and the bonds.", "properties": {}}, "caveats": ["The barriers rest on the dipoles of the film's faces, which the potential and the assumed amount of hydrogen set, and the standard errors leave that out. The potential feels no long-range field, and nothing keeps a film unpolarised. So a stack's barriers are for the film's middle, between faces whose own can differ by 2 eV. An insulator that is grown on a sheet may meet it quite differently, and its screening of the sheet's gap isn't included.", "A stack has a gap if r²SCAN gives it over 0.3 eV at its one k-point. The others are averaged in, and the mean is unsound if they are the majority.", "By our own rule, a cell is partly crystallised if its cations' strongest Bragg peak is over half a perfect crystal's. Glassy ones have 0.15 to 0.4 of it, and some lie between.", "The hybrid's gaps of these glasses can miss those of real films by about 2 eV either way. Silica's is 9.9 eV against a measured 8.9 (Afanas'ev and Stesmans, 2000).", "The quick quench leaves defects in some films, such as molecules of water, or silicon with under four anions."], "against_photoemission": "This very pair wasn't compared. In the check's SiO₂ on monolayer WS₂, the barrier for holes is 0.97 eV above one group's measured value. In the check's SiO₂ on multilayer WS₂, the insulator's conduction edge over the channel's valence edge is 0.59 eV above one group's measured value, and the barrier for holes is 0.85 eV above one group's measured value. This design may miss by another amount.", "this_stack": {"electron_barrier_ev": 0.892, "hole_barrier_ev": 3.603, "r2scan_gap_at_one_k_point_ev": 1.475}, "mean_of_all_stacks": {"electron_barrier_ev": 0.692, "hole_barrier_ev": 3.798, "percent_with_a_gap": 100.0}, "partly_crystallised": false, "strongest_bragg_peak_of_the_cations": 0.267, "closest_pair_across_without_hydrogen": {"atoms": "S–O", "angstrom": 3.01}, "hydrogens_on_no_anion": 0, "oxygens_with_two_or_more_hydrogens": 1, "silicons_with_under_four_anions": 0, "quench_ps": 13.8, "structure_from_learned_potential": {"lattice_angstrom": [[10.97, 0.0, 0.0], [-5.485, 9.5, 0.0], [0.0, 0.0, 26.366]], "sites_fractional": [["W", 0.1812, 0.6803, 0.0609], ["S", 0.8469, 0.3458, 0.0019], ["S", 0.8478, 0.3469, 0.1203], ["W", 0.3474, 0.013, 0.0611], ["S", 0.0144, 0.68, 0.0018], ["S", 0.0141, 0.6799, 0.1197], ["W", 0.1803, 0.1794, 0.0603], ["S", 0.8475, 0.8467, 0.0017], ["S", 0.8476, 0.8465, 0.1201], ["W", 0.3481, 0.5138, 0.0606], ["S", 0.0132, 0.1793, 0.0016], ["S", 0.0144, 0.1796, 0.1198], ["W", 0.5142, 0.8463, 0.0611], ["S", 0.18, 0.5124, 0.0021], ["S", 0.1811, 0.5135, 0.1198], ["W", 0.5153, 0.3464, 0.0603], ["S", 0.1812, 0.0129, 0.0014], ["S", 0.1807, 0.0143, 0.1197], ["W", 0.6807, 0.6794, 0.0608], ["S", 0.3478, 0.3467, 0.0014], ["S", 0.3483, 0.3464, 0.1187], ["W", 0.847, 0.0127, 0.0611], ["S", 0.5144, 0.6802, 0.0015], ["S", 0.5138, 0.6795, 0.1199], ["W", 0.6804, 0.1795, 0.0614], ["S", 0.3479, 0.847, 0.0019], ["S", 0.3471, 0.8464, 0.1203], ["W", 0.8467, 0.5128, 0.0609], ["S", 0.5142, 0.1788, 0.0017], ["S", 0.5133, 0.1801, 0.1202], ["W", 0.0141, 0.8468, 0.0608], ["S", 0.6809, 0.5131, 0.0013], ["S", 0.6801, 0.5129, 0.1201], ["W", 0.0133, 0.3458, 0.061], ["S", 0.6811, 0.0137, 0.0025], ["S", 0.6805, 0.0126, 0.1206], ["O", 0.5109, 0.3873, 0.3815], ["O", 0.438, 0.1169, 0.5718], ["O", 0.6288, 0.4444, 0.6537], ["Si", 0.9828, 0.1574, 0.6333], ["O", 0.8453, 0.0675, 0.6672], ["Si", 0.6082, 0.6508, 0.811], ["O", 0.759, 0.2586, 0.7377], ["O", 0.9846, 0.5258, 0.568], ["O", 0.4374, 0.7938, 0.3247], ["Si", 0.0877, 0.3994, 0.7808], ["O", 0.2586, 0.8094, 0.5101], ["O", 0.5974, 0.9278, 0.8951], ["O", 0.1959, 0.3432, 0.2195], ["O", 0.8856, 0.6707, 0.6888], ["O", 0.5864, 0.1643, 0.6595], ["O", 0.6856, 0.0697, 0.8119], ["Ti", 0.4834, 0.2233, 0.4099], ["O", 0.1421, 0.8592, 0.2234], ["Ti", 0.9006, 0.3302, 0.5511], ["Ti", 0.061, 0.6748, 0.5144], ["Si", 0.7697, 0.7238, 0.3083], ["Ti", 0.8469, 0.7092, 0.4304], ["Si", 0.189, 0.1926, 0.4468], ["O", 0.1117, 0.061, 0.2668], ["Ti", 0.6572, 0.9683, 0.5473], ["O", 0.4414, 0.8011, 0.8152], ["O", 0.7908, 0.6407, 0.5906], ["Ti", 0.6993, 0.3358, 0.6862], ["O", 0.0867, 0.2888, 0.3175], ["O", 0.1125, 0.1925, 0.6703], ["Ti", 0.209, 0.9208, 0.3878], ["Ti", 0.6018, 0.5169, 0.5854], ["O", 0.7413, 0.7999, 0.6862], ["O", 0.2112, 0.0746, 0.5581], ["O", 0.0825, 0.7825, 0.5836], ["Si", 0.0756, 0.898, 0.2717], ["O", 0.2593, 0.1162, 0.4131], ["O", 0.6592, 0.2285, 0.4058], ["O", 0.0483, 0.0746, 0.4762], ["O", 0.4253, 0.0573, 0.3702], ["O", 0.2049, 0.989, 0.6579], ["Ti", 0.2553, 0.9535, 0.5966], ["O", 0.0485, 0.839, 0.4175], ["O", 0.7208, 0.337, 0.8261], ["Si", 0.2109, 0.2418, 0.7203], ["O", 0.1049, 0.6564, 0.6642], ["O", 0.3664, 0.3606, 0.5982], ["O", 0.5807, 0.9279, 0.6937], ["O", 0.3803, 0.3399, 0.2953], ["O", 0.0615, 0.4726, 0.7304], ["O", 0.4641, 0.5861, 0.3391], ["Si", 0.242, 0.9881, 0.7175], ["O", 0.5742, 0.6157, 0.7518], ["Si", 0.9653, 0.1031, 0.5206], ["O", 0.4104, 0.6429, 0.4465], ["O", 0.1541, 0.288, 0.4102], ["O", 0.7821, 0.3306, 0.4986], ["O", 0.996, 0.2656, 0.5157], ["Si", 0.5059, 0.4614, 0.3295], ["O", 0.1462, 0.2969, 0.7637], ["O", 0.9904, 0.3059, 0.6172], ["O", 0.7306, 0.165, 0.5696], ["O", 0.8692, 0.4366, 0.6525], ["O", 0.198, 0.5275, 0.3673], ["O", 0.0289, 0.5353, 0.4675], ["O", 0.8186, 0.7622, 0.3654], ["Si", 0.5435, 0.6665, 0.4846], ["O", 0.5465, 0.9092, 0.4166], ["Ti", 0.194, 0.2507, 0.2766], ["O", 0.2812, 0.7933, 0.4115], ["O", 0.5278, 0.5625, 0.5299], ["O", 0.6614, 0.8872, 0.6052], ["Si", 0.7534, 0.4847, 0.7981], ["O", 0.6593, 0.5522, 0.3014], ["Si", 0.3664, 0.4534, 0.6466], ["Si", 0.351, 0.6438, 0.8402], ["O", 0.2054, 0.5322, 0.813], ["Ti", 0.5943, 0.0523, 0.374], ["O", 0.4579, 0.5797, 0.8418], ["Ti", 0.9371, 0.6343, 0.6192], ["Ti", 0.4159, 0.8438, 0.4753], ["O", 0.9413, 0.3048, 0.8107], ["O", 0.4777, 0.321, 0.8986], ["Ti", 0.0737, 0.4774, 0.6601], ["Ti", 0.3527, 0.6872, 0.3844], ["O", 0.4781, 0.2129, 0.4785], ["Si", 0.0907, 0.3584, 0.3726], ["O", 0.388, 0.9125, 0.6272], ["Ti", 0.8669, 0.4114, 0.4349], ["O", 0.3179, 0.6743, 0.8976], ["O", 0.5928, 0.366, 0.5552], ["O", 0.6808, 0.452, 0.7421], ["O", 0.6855, 0.7082, 0.4545], ["O", 0.2944, 0.2929, 0.4903], ["O", 0.7071, 0.0699, 0.3218], ["Ti", 0.667, 0.6079, 0.6956], ["Si", 0.5053, 0.7125, 0.2956], ["O", 0.8135, 0.5341, 0.4133], ["O", 0.6864, 0.8214, 0.8209], ["Si", 0.4888, 0.9987, 0.6747], ["O", 0.1534, 0.8893, 0.3227], ["Ti", 0.3607, 0.2394, 0.5451], ["Ti", 0.5909, 0.2017, 0.5312], ["O", 0.9273, 0.7064, 0.4954], ["O", 0.9061, 0.7857, 0.2712], ["O", 0.8009, 0.9957, 0.5084], ["O", 0.3941, 0.9995, 0.7226], ["O", 0.9406, 0.3335, 0.391], ["O", 0.984, 0.0817, 0.5808], ["O", 0.5282, 0.7904, 0.5162], ["Ti", 0.0179, 0.6637, 0.7289], ["Si", 0.6053, 0.9103, 0.834], ["O", 0.3565, 0.3729, 0.6997], ["Si", 0.7735, 0.2363, 0.7968], ["O", 0.6757, 0.7974, 0.2902], ["O", 0.2474, 0.4996, 0.6469], ["O", 0.1317, 0.8428, 0.7462], ["O", 0.4401, 0.6503, 0.2404], ["O", 0.9219, 0.5833, 0.7877], ["O", 0.2343, 0.1188, 0.7432], ["O", 0.696, 0.5743, 0.8301], ["O", 0.5244, 0.591, 0.6431], ["Si", 0.7041, 0.9138, 0.6649], ["O", 0.538, 0.0146, 0.5054], ["H", 0.7289, 0.0013, 0.3082], ["H", 0.3416, 0.5808, 0.2376], ["H", 0.0778, 0.7802, 0.203], ["H", 0.2564, 0.3486, 0.1917], ["H", 0.4755, 0.3977, 0.8817], ["H", 0.2596, 0.5966, 0.9197], ["H", 0.5478, 0.3099, 0.8804], ["H", 0.5121, 0.8546, 0.9106]]}, "structure_after_r2scan": {"lattice_angstrom": [[10.97, 0.0, 0.0], [-5.485, 9.5, 0.0], [0.0, 0.0, 26.366]], "sites_fractional": [["W", 0.1834, 0.6964, 0.0582], ["S", 0.8491, 0.3618, 0.9988], ["S", 0.8496, 0.3629, 0.118], ["W", 0.3498, 0.0296, 0.0581], ["S", 0.0164, 0.6959, 0.9986], ["S", 0.016, 0.6957, 0.1172], ["W", 0.1824, 0.1957, 0.0576], ["S", 0.8499, 0.8629, 0.9985], ["S", 0.8497, 0.8618, 0.1177], ["W", 0.3503, 0.5299, 0.0579], ["S", 0.0152, 0.1955, 0.9985], ["S", 0.0162, 0.1952, 0.1177], ["W", 0.5166, 0.8628, 0.0582], ["S", 0.1819, 0.5282, 0.9992], ["S", 0.1834, 0.5296, 0.1176], ["W", 0.5171, 0.3624, 0.0575], ["S", 0.1832, 0.0294, 0.9983], ["S", 0.183, 0.0303, 0.1173], ["W", 0.6833, 0.6957, 0.0579], ["S", 0.35, 0.3631, 0.9983], ["S", 0.3505, 0.3625, 0.1165], ["W", 0.8497, 0.029, 0.0584], ["S", 0.5169, 0.6964, 0.9984], ["S", 0.5171, 0.6961, 0.1174], ["W", 0.6829, 0.1959, 0.0587], ["S", 0.35, 0.8631, 0.9987], ["S", 0.3499, 0.8629, 0.1178], ["W", 0.8492, 0.5289, 0.058], ["S", 0.5171, 0.1953, 0.9985], ["S", 0.5159, 0.196, 0.1178], ["W", 0.0165, 0.863, 0.058], ["S", 0.6833, 0.529, 0.9981], ["S", 0.6827, 0.529, 0.1174], ["W", 0.0155, 0.3618, 0.0584], ["S", 0.684, 0.0304, 0.9994], ["S", 0.683, 0.0289, 0.1181], ["O", 0.5136, 0.3881, 0.3851], ["O", 0.4396, 0.1113, 0.5732], ["O", 0.6198, 0.4374, 0.6544], ["Si", 0.9851, 0.1506, 0.6364], ["O", 0.8474, 0.0586, 0.6698], ["Si", 0.6064, 0.6437, 0.813], ["O", 0.7607, 0.2559, 0.7369], ["O", 0.9929, 0.522, 0.5715], ["O", 0.4328, 0.7857, 0.325], ["Si", 0.0915, 0.3795, 0.7808], ["O", 0.2644, 0.8136, 0.5142], ["O", 0.5879, 0.925, 0.8931], ["O", 0.2106, 0.3505, 0.2213], ["O", 0.8708, 0.6667, 0.6873], ["O", 0.5764, 0.1548, 0.6624], ["O", 0.6853, 0.0625, 0.8101], ["Ti", 0.4843, 0.2219, 0.4121], ["O", 0.1425, 0.8614, 0.2251], ["Ti", 0.9021, 0.3268, 0.5542], ["Ti", 0.0677, 0.6739, 0.5176], ["Si", 0.7688, 0.7214, 0.3108], ["Ti", 0.851, 0.7093, 0.4324], ["Si", 0.1883, 0.1885, 0.4482], ["O", 0.1116, 0.0606, 0.2701], ["Ti", 0.6574, 0.9651, 0.5493], ["O", 0.441, 0.7915, 0.8119], ["O", 0.7884, 0.6318, 0.5894], ["Ti", 0.6944, 0.3291, 0.6869], ["O", 0.0901, 0.2908, 0.3186], ["O", 0.1143, 0.1863, 0.6737], ["Ti", 0.2113, 0.9196, 0.3894], ["Ti", 0.5989, 0.5117, 0.5858], ["O", 0.7344, 0.7905, 0.6878], ["O", 0.2119, 0.0622, 0.555], ["O", 0.0821, 0.7718, 0.5868], ["Si", 0.0762, 0.8975, 0.2737], ["O", 0.2603, 0.1135, 0.4146], ["O", 0.6606, 0.2282, 0.4091], ["O", 0.047, 0.0705, 0.4774], ["O", 0.429, 0.0572, 0.3723], ["O", 0.2109, 0.9858, 0.6554], ["Ti", 0.2601, 0.9446, 0.5946], ["O", 0.0505, 0.8402, 0.4193], ["O", 0.7244, 0.332, 0.8252], ["Si", 0.2221, 0.2479, 0.7213], ["O", 0.0927, 0.6494, 0.6747], ["O", 0.3606, 0.3531, 0.5993], ["O", 0.5808, 0.9222, 0.6951], ["O", 0.3811, 0.3327, 0.2989], ["O", 0.0652, 0.4224, 0.7239], ["O", 0.4611, 0.5802, 0.3405], ["Si", 0.248, 0.9934, 0.7154], ["O", 0.5702, 0.6084, 0.7537], ["Si", 0.9668, 0.0984, 0.5232], ["O", 0.4154, 0.643, 0.4467], ["O", 0.1538, 0.2842, 0.4117], ["O", 0.7841, 0.3314, 0.5019], ["O", 0.9951, 0.2603, 0.5183], ["Si", 0.5062, 0.4577, 0.332], ["O", 0.1551, 0.2763, 0.7715], ["O", 0.9855, 0.2953, 0.6196], ["O", 0.7291, 0.1603, 0.5712], ["O", 0.8624, 0.4303, 0.6508], ["O", 0.196, 0.5253, 0.3705], ["O", 0.0342, 0.5314, 0.4711], ["O", 0.816, 0.758, 0.3685], ["Si", 0.5445, 0.6642, 0.4861], ["O", 0.5482, 0.9083, 0.4175], ["Ti", 0.1968, 0.2505, 0.2778], ["O", 0.2836, 0.7935, 0.4142], ["O", 0.5216, 0.555, 0.5303], ["O", 0.6633, 0.884, 0.6066], ["Si", 0.7536, 0.4784, 0.7975], ["O", 0.66, 0.5492, 0.3044], ["Si", 0.3602, 0.4587, 0.6431], ["Si", 0.3481, 0.6356, 0.838], ["O", 0.2053, 0.524, 0.8085], ["Ti", 0.5988, 0.055, 0.3765], ["O", 0.4553, 0.572, 0.8432], ["Ti", 0.9306, 0.6253, 0.6209], ["Ti", 0.4176, 0.8424, 0.4763], ["O", 0.9423, 0.2944, 0.8099], ["O", 0.454, 0.2947, 0.8922], ["Ti", 0.0705, 0.4703, 0.6597], ["Ti", 0.353, 0.6847, 0.385], ["O", 0.4747, 0.2068, 0.4803], ["Si", 0.0908, 0.3553, 0.3743], ["O", 0.3905, 0.902, 0.6261], ["Ti", 0.8715, 0.4113, 0.4382], ["O", 0.3087, 0.6699, 0.8935], ["O", 0.5877, 0.3589, 0.5563], ["O", 0.6763, 0.4444, 0.7422], ["O", 0.6911, 0.7087, 0.4587], ["O", 0.2934, 0.2881, 0.4919], ["O", 0.7041, 0.0692, 0.3224], ["Ti", 0.6546, 0.5984, 0.6963], ["Si", 0.5022, 0.7048, 0.2962], ["O", 0.8187, 0.5338, 0.4159], ["O", 0.685, 0.814, 0.8229], ["Si", 0.4845, 0.9866, 0.6752], ["O", 0.157, 0.8888, 0.3244], ["Ti", 0.3594, 0.2323, 0.5462], ["Ti", 0.5923, 0.1981, 0.5319], ["O", 0.9356, 0.7051, 0.4975], ["O", 0.907, 0.7849, 0.2748], ["O", 0.8019, 0.9907, 0.5115], ["O", 0.3824, 0.9725, 0.7226], ["O", 0.9405, 0.3297, 0.3936], ["O", 0.9904, 0.0786, 0.5832], ["O", 0.5271, 0.7874, 0.5176], ["Ti", 0.0091, 0.6866, 0.7294], ["Si", 0.6021, 0.9031, 0.833], ["O", 0.3489, 0.3944, 0.6996], ["Si", 0.775, 0.2295, 0.7959], ["O", 0.6733, 0.793, 0.293], ["O", 0.2441, 0.5075, 0.6369], ["O", 0.1171, 0.8677, 0.7464], ["O", 0.4408, 0.6417, 0.2411], ["O", 0.9218, 0.5777, 0.785], ["O", 0.2783, 0.1434, 0.7373], ["O", 0.6973, 0.5684, 0.8299], ["O", 0.5218, 0.5912, 0.6402], ["Si", 0.7036, 0.9081, 0.6664], ["O", 0.5415, 0.0136, 0.5051], ["H", 0.7217, 0.9978, 0.3084], ["H", 0.3481, 0.5601, 0.2365], ["H", 0.0827, 0.7787, 0.2054], ["H", 0.2586, 0.3449, 0.1911], ["H", 0.4572, 0.3768, 0.8776], ["H", 0.2449, 0.595, 0.9157], ["H", 0.5309, 0.2901, 0.8764], ["H", 0.5007, 0.8552, 0.9086]]}, "definitions": "The barrier for holes is the channel's valence edge less the insulator's, and that for electrons is the insulator's conduction edge less the channel's. By our own rule, the glass's valence edge passes over one filled level for every 20 anions, which in oxides usually puts it 0.2 to 0.7 eV under the highest, and with nitrogen can put it further. Its conduction edge passes over up to as many empty levels that are spread over fewer than ten atoms.", "run_times": ["r²SCAN and HSE06 on the channel in our DFT code, 2 runs (3 to 12 atoms): 22 to 28 s each on 16 vCPUs (AMD EPYC, Intel Xeon).", "melt, quench and vibrations of the glass with PET-MAD, 6 runs (108 atoms): 1,523 to 1,794 s each on 4 vCPUs (AMD EPYC).", "r²SCAN relaxation of the glass in our DFT code, 6 runs (108 atoms): 120 to 545 s each on 16 vCPUs (AMD EPYC, Intel Xeon).", "levels of the glass in our DFT code, once with HSE06 and twice with dielectric-dependent PBE0, 6 runs (108 atoms): 301 to 599 s each on 16 vCPUs (AMD EPYC, Intel Xeon).", "melt and quench of the film with PET-MAD, 16 runs (132 atoms): 2,053 to 3,005 s each on 4 vCPUs (AMD EPYC).", "relaxation of the sheet on the film with PET-MAD and D3, 16 runs (168 atoms): 246 to 609 s each on 4 vCPUs (AMD EPYC, Intel Xeon).", "r²SCAN+rVV10 relaxation of the stack in our DFT code, 16 runs (168 atoms): 70 to 184 s each on 16 vCPUs (AMD EPYC, Intel Xeon)."]}